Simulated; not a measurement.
{"formula": "Ti2TaP2", "space_group": "P4/mbm", "property": "electric field gradients and quadrupole couplings", "method": {"name": "r²SCAN", "program": "dft", "known_error": "In our tests on 74 crystals, 83 quadrupole couplings of various elements lay typically 10% from the measured ones, and within 25% four times in five, though small ones can be far off."}, "notes": ["The gradients are for atoms at rest. Vzz is the tensor's principal value of largest size. A coupling is the size of eQVzz/h, for the isotope's tabulated quadrupole moment Q (Stone, IAEA, INDC(NDS)-0833, 2021).", "Spin–orbit coupling is left out, which can move the gradients at and beside Ta. In our tests it moved some heavy elements' by next to nothing, and Bi's in Bi₂Se₃ by over half."], "caution": "Some of these results are doubtful; see the notes after them.", "structure": {"cell": {"a": 6.578, "c": 3.379}, "sites": [["Ti", "4g", 0.1565, 0.6565, 0], ["Ta", "2b", 0, 0, 0.5], ["P", "4h", 0.3591, 0.8591, 0.5]], "relaxed_in": "r²SCAN", "starting_structure": "a calculated one from the Alexandria database"}, "values": {"sites": {"Ti": {"Vzz_1e21_V_per_m2": 2.48, "asymmetry": 0.12, "Vzz_axis": "along c", "isotope": "49Ti", "quadrupole_coupling_size_MHz": 14.8, "highest_NQR_line_MHz": 3.17}, "Ta": {"Vzz_1e21_V_per_m2": -6.8, "asymmetry": 0.0, "isotope": "181Ta", "quadrupole_coupling_size_MHz": 521, "highest_NQR_line_MHz": 112}, "P": {"Vzz_1e21_V_per_m2": 3.55, "asymmetry": 0.31}}}, "ground_state": {"method": "r²SCAN", "program": "dft", "energy_above_hull_meV_per_atom": 72, "magnetic_order": "none"}, "notes_on_the_results": {"notes": ["At Ta and P, a coarser mesh of k-points may change the gradient by up to a quarter, or by 0.04 × 10²¹ V/m² where it is small."]}, "run_times": {"this_property": ["r²SCAN single point with electric field gradients (10 atoms, 2,592 k-points): 18 s on 16 vCPUs (Intel Xeon).", "r²SCAN single point with electric field gradients (10 atoms, 1,274 k-points): 36 s on 4 vCPUs (Intel Xeon).", "Together these used 7.2 vCPU-minutes."]}}